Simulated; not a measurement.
{"formula": "NpHBr6", "space_group": "C2/m", "property": "band gap", "method": {"name": "HSE06, without phonons or spin–orbit coupling", "program": "dft", "known_error": "We have no test on such magnets, and in our tests on four magnetic dioxides of actinides HSE06 missed the measured gap by 0.3 eV on average."}, "notes": ["Whether the gap is direct is judged in the zone of the magnetic cell, which is twice as large as the crystal's primitive cell and folds its bands.", "Spin–orbit coupling, which is left out, splits a partly filled f shell, and may change this gap markedly.", "The remaining notes are on the crystal's structure and ground state.", "A partly filled 5f shell has several states in r²SCAN, and a calculation can end in one that is up to 0.1 eV per atom above the lowest, with another gap and another ranking of the magnetic orders.", "The ground state's moments on neptunium are the spins alone, without the orbital moments that spin–orbit coupling brings. The real moments on neptunium, and their order, may be quite different, or they may vanish.", "r²SCAN puts the filled 5f levels of neptunium too high and the empty ones too low, so the real gap may be much wider than r²SCAN's, as it was by 1.5 to 2 eV in our tests of three dioxides.", "r²SCAN+rVV10 can choose the wrong magnetic order, or give one to a crystal that really has none."], "structure": {"cell": {"a": 6.884, "b": 11.505, "c": 6.888, "beta": 115.1}, "sites": [["Np", "2a", 0, 0, 0], ["H", "2c", 0, 0, 0.5], ["Br", "4i", 0.2238, 0, 0.7375], ["Br", "8j", 0.2551, 0.1615, 0.2468]], "relaxed_in": "r²SCAN+rVV10", "starting_structure": "a calculated one from the Alexandria database"}, "values": {"band_gap_eV": 1.71, "gap_type": "direct", "least_direct_gap_eV": 1.71, "band_gap_with_spin_orbit_eV": null}, "ground_state": {"method": "r²SCAN+rVV10", "program": "dft", "energy_above_hull_meV_per_atom": 39, "band_gap_eV": 1.08, "band_gap_with_spin_orbit_eV": 1.06, "magnetic_order": "antiferromagnetic"}, "notes_on_the_results": {"notes": ["HSE06 with spin–orbit coupling isn't set up here for magnets. The change that the coupling makes in r²SCAN+rVV10 would leave a gap of 1.69 eV, but what it does to this partly filled shell there needn't hold in HSE06."]}, "run_times": {"this_property": ["HSE06 single point with band energies, 2 runs (16 atoms, 18 k-points, bands at 7 k-points, spin-polarised): 6.4 to 6.7 min each on 16 vCPUs (AMD EPYC).", "PBEsol+U single point, 2 runs (16 atoms, 8 k-points, spin-polarised): 15 to 29 s each on 4 vCPUs (Intel Xeon).", "PBEsol+U search for the lowest filling of the orbitals (16 atoms, 8 k-points, spin-polarised, light settings): 98 s on 4 vCPUs (Intel Xeon).", "Together these used 3.7 vCPU-hours."]}}